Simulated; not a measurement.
{"formula": "Y2ScCuAl3Ge2", "space_group": "Amm2", "property": "relaxed structure and formation energy", "method": {"name": "r²SCAN", "program": "dft", "known_error": "On alloys and other crystals with few anions or none in our tests, it missed measured formation enthalpies by 0.05 eV per atom and volumes by 1.5% on average. Its competing phases and elements may have used any of our builds. Put on one zero, their energies agreed within 0.13 meV per atom in nine of ten, but about one magnetic run in fifty ended in another state."}, "notes": ["A learned potential took the relaxation's first steps, and DFT finished it. No distortion of lower symmetry was looked for, except any that an order of spins or orbitals brings, so the crystal may be unstable against one.", "The hull is built from a list of measured and predicted phases of these elements, in the same method. Most of those were relaxed by a learned potential and then loosely by DFT, which in a few left the potential's cell as it was.", "In our tests the cohesive energies of 22 transition metals missed by 0.4 eV per atom on average, and a compound carries its elements' errors in proportion.", "The states at the Fermi level are averaged over about 0.1 eV.", "A label such as Al1 counts that element's sites, in the structure's order.", "Our list of phases has no other structure of this formula, so none was compared."], "values": {"formation_energy_eV_per_atom": -0.707, "energy_above_hull_meV_per_atom": 7, "cohesive_energy_eV_per_atom": 4.56, "band_gap_eV": 0.0, "states_at_fermi_level_per_eV_per_atom": 0.4, "unenhanced_sommerfeld_coefficient_mJ_per_K2_per_mol_of_atoms": 0.93, "density_g_per_cm3": 5.03, "volume_Å3_per_atom": 18.8, "magnetic_order": "none", "dimensions_of_bonding": 3, "is_polar": true, "nearest_neighbours_Å": {"Cu–Al": 2.57, "Al–Ge": 2.67, "Sc–Cu": 2.69, "Y–Cu": 2.84}, "neighbours": {"Y": "1 Cu at 2.84 Å, 4 Ge (2 at 2.96 and 2 at 2.98 Å), 6 Al (2 at 3.16, 2 at 3.20 and 2 at 3.24 Å), 2 Sc at 3.63 and 3.64 Å and 2 Y at 3.65 Å", "Sc": "1 Cu at 2.69 Å, 4 Ge at 2.87 Å, 6 Al (4 at 3.15 and 2 at 3.27 Å) and 4 Y (2 at 3.63 and 2 at 3.64 Å)", "Cu": "6 Al (4 at 2.57 and 2 at 2.66 Å), 1 Sc at 2.69 Å and 2 Y at 2.84 Å", "Al1": "2 Cu at 2.66 Å, 2 Ge at 2.68 Å, 2 Al at 2.79 Å, 4 Y at 3.16 Å and 2 Sc at 3.27 Å", "Al2": "2 Cu at 2.57 Å, 2 Ge at 2.67 and 2.81 Å, 2 Al at 2.75 and 2.79 Å, 2 Sc at 3.15 Å and 4 Y (2 at 3.20 and 2 at 3.24 Å)", "Ge": "3 Al (1 at 2.67, 1 at 2.68 and 1 at 2.81 Å), 2 Sc at 2.87 Å and 4 Y (2 at 2.96 and 2 at 2.98 Å)"}, "shortest_distances_of_other_pairs_Å": {"Ge–Ge": 3.81}, "lowest_mixture_of_other_formulas": [{"formula": "Y3CuAl3Ge2", "space_group": "P-62m", "share_of_atoms": 0.667, "formation_energy_eV_per_atom": -0.73, "structure_is_from": "Alexandria"}, {"formula": "Sc3CuAl3Ge2", "space_group": "P-62m", "share_of_atoms": 0.333, "formation_energy_eV_per_atom": -0.684, "structure_is_from": "Alexandria"}], "energy_above_that_mixture_meV_per_atom": 7}, "structure": {"cell": {"a": 4.096, "b": 11.922, "c": 6.931}, "sites": [["Y", "4d", 0, 0.2016, 0], ["Sc", "2a", 0, 0, 0.3951], ["Cu", "2a", 0, 0, 0.783], ["Al", "2b", 0.5, 0, 0.0273], ["Al", "4e", 0.5, 0.1154, 0.6779], ["Ge", "4e", 0.5, 0.1597, 0.3]], "relaxed_in": "r²SCAN", "before_relaxation": {"source": "a calculated one from the Open Quantum Materials Database", "space_group": "Amm2", "cell": {"a": 4.118, "b": 11.958, "c": 6.965}, "sites": [["Y", "4d", 0, 0.202, 0], ["Sc", "2a", 0, 0, 0.3947], ["Cu", "2a", 0, 0, 0.7834], ["Al", "2b", 0.5, 0, 0.0287], ["Al", "4e", 0.5, 0.116, 0.6772], ["Ge", "4e", 0.5, 0.1599, 0.2994]]}}, "notes_on_the_results": {"notes": ["The formation energy is relative to hcp Y (ferromagnetic in r²SCAN, unlike the real metal; the moments lower that metal by about 40 meV per Y atom), hcp Sc (ferromagnetic in r²SCAN, unlike the real metal; the moments lower that metal by about 40 meV per Sc atom), fcc Cu, fcc Al and diamond Ge.", "No lower state came from starting with parallel spins."]}, "run_times": {"relaxation_and_ground_state": ["The learned potential PET-MAD, first guess at the structure, which DFT may not use (9 atoms): 14 s on 4 vCPUs (AMD EPYC).", "r²SCAN single point, 5 runs (9 atoms): from 11 s (180 k-points, light settings) to 34 s (180 k-points, spin-polarised, light settings) on 4 vCPUs (AMD EPYC), summing to 1.7 min.", "r²SCAN relaxation, 2 runs (9 atoms): 11 s (224 k-points, 5 steps) and 15 s (540 k-points, 4 steps) on 16 vCPUs (AMD EPYC).", "r²SCAN single point with band energies (9 atoms, 288 k-points, bands at 232 k-points): 13 s on 16 vCPUs (AMD EPYC).", "Together these used 18 vCPU-minutes."]}}